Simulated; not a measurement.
{"formula": "Pb5Ge3O11", "space_group": "P3", "property": "the elastic constants, and the bulk, shear and Young's moduli", "method": {"name": "small strains, starting from the crystal as relaxed in LAK", "program": "VASP 6.6.1", "run_in": "LAK", "as_run": ["VASP strained the relaxed crystal, in LAK."], "in_general": "The cell is strained slightly along each independent direction, its atoms are relaxed, and the elastic constants are read from the stresses, in the ground state's own method and magnetic order. The moduli are Hill's means for a dense polycrystal at 0 K. They say how a perfect crystal gives at first, and nothing of when it yields or breaks. Our DFT code, VASP or ABINIT gives the forces and stresses, and our own scripts fit the constants to them. Outside our DFT code they also relax the atoms, and they correct VASP's stress for its cutoff."}, "notes": ["VASP strained the relaxed crystal, in LAK."], "caution": "Some of these results are doubtful; see the notes after them.", "values": {"bulk_modulus_in_GPa": 39, "shear_modulus_in_GPa": 22, "Young's_modulus_in_GPa": 56}, "structure": {"cell": {"a": 10.424, "c": 10.889}, "sites": [["Pb", "1a", 0, 0, 0], ["Pb", "1a", 0, 0, 0.3261], ["Pb", "1a", 0, 0, 0.648], ["Pb", "1b", "1/3", "2/3", 0.3279], ["Pb", "1b", "1/3", "2/3", 0.6679], ["Pb", "1b", "1/3", "2/3", 0.99], ["Pb", "3d", 0.3952, 0.0608, 0.51], ["Pb", "3d", 0.4077, 0.0782, 0.1427], ["Pb", "3d", 0.4089, 0.3364, 0.8468], ["Ge", "3d", 0.0558, 0.7159, 0.1691], ["Ge", "3d", 0.051, 0.3263, 0.8311], ["Ge", "3d", 0.0616, 0.7078, 0.4715], ["O", "3d", 0.0233, 0.6243, 0.3183], ["O", "3d", 0.0843, 0.8363, 0.8637], ["O", "3d", 0.1526, 0.5225, 0.8298], ["O", "3d", 0.1714, 0.4215, 0.1564], ["O", "3d", 0.1713, 0.1641, 0.488], ["O", "3d", 0.1916, 0.1462, 0.1606], ["O", "3d", 0.1964, 0.4561, 0.4761], ["O", "3d", 0.2914, 0.0437, 0.6926], ["O", "3d", 0.3564, 0.0936, 0.9421], ["O", "3d", 0.4292, 0.4192, 0.0605], ["O", "3d", 0.4358, 0.4258, 0.5799]], "relaxed_in": "LAK", "starting_structure": "a measured one from the Crystallography Open Database"}, "notes_on_the_results": {"notes": ["Elastic constants in GPa (atoms relaxed under strains of about 1%, x along a and y in the plane of a and b): C₁₁ = 69.0, C₁₂ = 28.5, C₁₃ = 17.3, C₃₃ = 85.7, C₄₄ = 19.9, C₁₄ = 0.1, C₁₅ = −1.9.", "A polycrystal, by Hill's mean: bulk modulus 38.9 GPa, shear modulus 22.2 GPa, Young's modulus 55.9 GPa, Poisson's ratio 0.26.", "The constants are rough, as a strained cell's atoms didn't fully settle."], "on_the_method": {"caveats": ["The constants are rough, as a strained cell's atoms didn't fully settle."]}}, "run_times": {"this_calculation": ["The learned potential PET-OMat, finite-difference Hessian to precondition DFT's relaxation, 5 runs (57 atoms): 18 to 48 s each on 4 vCPUs, summing to 3.3 min.", "VASP, LAK relaxation in a fixed cell for the elastic constants, 2 runs (57 atoms, 18 k-points): 1.8 h (18 steps) and 4.8 h (23 steps) on 32 vCPUs.", "VASP, LAK relaxation in a fixed cell for the elastic constants, unconverged, 3 runs (57 atoms, 18 k-points, 26 steps): 5.0 to 6.9 h each on 32 vCPUs (Intel Xeon), summing to 18 h.", "VASP, LAK single point for the elastic constants, 3 runs (57 atoms, 18 k-points): 34 to 41 min each on 16 vCPUs (AMD EPYC), summing to 1.9 h.", "Together these used 814 vCPU-hours."]}}